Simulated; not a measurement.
{"formula": "V3Mo2Cr2", "space_group": "C2/m", "property": "altermagnetism and spin splitting", "method": {"name": "r²SCAN", "program": "dft", "known_error": "Its classing of a given order agreed with a second analysis for all 137 antiferromagnets in our tests, so it is as sure as the calculated order and structure."}, "notes": ["The remaining notes are on the crystal's structure and ground state.", "r²SCAN puts the magnetic metals Cr, Fe and Co too low in energy beside many of their compounds, so one that has been made can seem unstable, most of all where that element is among its competing phases.", "r²SCAN can give a metal moments that are too large, or that the real one lacks, and can choose the wrong order."], "structure": {"cell": {"a": 9.486, "b": 3.004, "c": 6.746, "beta": 98.13}, "sites": [["V", "2a", 0, 0, 0], ["V", "4i", 0.1434, 0, 0.4264], ["Mo", "4i", 0.4274, 0, 0.2824], ["Cr", "4i", 0.2841, 0, 0.8581]], "relaxed_in": "r²SCAN", "starting_structure": "a calculated one from the Alexandria database"}, "values": {"is_altermagnet": false, "largest_spin_moment_within_a_sphere_μB": 1.67}, "ground_state": {"method": "r²SCAN", "program": "dft", "energy_above_hull_meV_per_atom": 76, "magnetic_order": "antiferromagnetic"}, "notes_on_the_results": {"notes": ["In the calculated order, spins are opposed in all of the Cr–Cr pairs at 2.59 Å and in all of the Cr–V1 pairs at 2.61 Å. An element's sites are numbered as they come in the structure. The real crystal's pattern can be another.", "It isn't an altermagnet, since a translation takes one spin's atoms to the other's, which makes the two spins' bands the same at every k-point. None of the orders that were searched is one."]}}